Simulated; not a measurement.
{"formula": "ZrNiCuAl", "space_group": "P6_3mc", "property": "orbital make-up of the electronic states", "method": {"name": "r²SCAN, with Löwdin's projections of the states", "program": "our DFT code", "known_error": "In our tests on 61 crystals, our DFT code and VASP agreed within 0.05 eV on a centre and 1 point on a share nine times in ten, but another choice of orbitals often changes a share by 10 to 60% of itself, and typically moves a centre by 0.1 eV, or by 0.3 for an early metal's d and 0.7 for a metal's p."}, "notes": ["Our DFT code projects the states on free atoms' orbitals, made orthogonal by Löwdin's method, and our own script averages over energy, so counts and shares are approximate.", "A shell's centre is the mean energy of the middle 80% of its filled states, over all its element's atoms, and its marks are the means around their 10% and 90% points. Its count includes its share of the bonds, so a formally empty shell has one too.", "Energies are from the Fermi level, and states are counted down to −12 eV, or −17 for Zr 4d and Al 3p. A shell may have gaps between its marks, so its centre is a mean and needn't be a level. Weight in a distant band can pull a mark far out, and the centre too.", "Densities of states are of both spins, and are converged to about 5%, except beside narrow peaks and in dips. Those at the Fermi level are averaged over about 0.1 eV, so beside a steep edge they take in its tail.", "The rest of the states lies in shells that aren't named, such as most elements' outer s, or in no orbital, as between the atoms. Most metals' empty p shells aren't projected on, so their neighbours' counts and shares take in part of that weight."], "caution": "The crystal's structure or ground state is in some doubt; see the notes after the results.", "values": {"filled_shells": {"Zr 4d": {"electrons_per_atom": 3.2, "centre_eV": -2.41, "lower_mark_eV": -5.3, "upper_mark_eV": -0.4}, "Ni 3d": {"electrons_per_atom": 8.8, "centre_eV": -2.2, "lower_mark_eV": -3.5, "upper_mark_eV": -1.3}, "Cu 3d": {"electrons_per_atom": 9.6, "centre_eV": -3.72, "lower_mark_eV": -4.5, "upper_mark_eV": -2.4}, "Al 3p": {"electrons_per_atom": 2.6, "centre_eV": -3.0, "lower_mark_eV": -5.8, "upper_mark_eV": -0.5}}, "states_at_the_fermi_level_per_eV_per_atom": 0.52, "mean_states_per_eV_per_atom_in_ranges_from_the_fermi_level": {"−1.5 to 0 eV": 0.62, "−0.3 to 0 eV": 0.46, "0 to 0.3 eV": 0.52, "0 to 1.5 eV": 0.35}, "shares_at_the_fermi_level_percent": {"Zr 4d": 42, "Ni 3d": 25, "Al 3p": 18, "Cu 3d": 7, "the rest": 9}, "states_at_the_fermi_level_per_eV_per_atom_of_its_element": {"Zr 4d": 0.87, "Ni 3d": 0.52, "Cu 3d": 0.14, "Al 3p": 0.37}}, "structure": {"cell": {"a": 4.148, "c": 7.983}, "sites": [["Zr", "2b", "1/3", "2/3", 0], ["Ni", "2b", "1/3", "2/3", 0.334], ["Cu", "2b", "1/3", "2/3", 0.6666], ["Al", "2a", 0, 0, 0.2639]], "relaxed_in": "r²SCAN", "starting_structure": "a calculated one from the Open Quantum Materials Database"}, "ground_state": {"method": "r²SCAN", "program": "our DFT code", "energy_above_hull_meV_per_atom": 8, "magnetic_order": "ferromagnetic", "kind_of_order_is_decided_in_this_method": false}, "notes_on_the_results": {"notes": ["Within 1.5 eV of the Fermi level the density of states, per eV and atom and averaged over about 0.1 eV, is highest (0.82) at −0.55 eV. Within 1.5 eV of the Fermi level it is lowest (0.21) at +1.20 eV.", "The remaining notes are on the crystal's structure and ground state.", "The magnetic order is undecided, since the lowest states are too close to rank with confidence. DFT often gives a metal weak moments that the real one lacks, so this one's may not be real."]}, "run_times": {"this_property": ["Our DFT code, r²SCAN single point with density of states (8 atoms, 500 k-points, 2,916-point k-mesh for the density of states, spin-polarised): 97 s on 16 vCPUs (Intel Xeon)."]}}